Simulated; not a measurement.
{"formula": "LaIrGa", "space_group": "Pnma", "property": "orbital make-up of the electronic states", "method": {"name": "r²SCAN, with Löwdin's projections of the states", "program": "our DFT code", "known_error": "In our tests on 61 crystals, our DFT code and VASP agreed within 0.05 eV on a centre and 1 point on a share nine times in ten, but another choice of orbitals often changes a share by 10 to 60% of itself, and typically moves a centre by 0.1 eV, or by 0.3 for an early metal's d and 0.7 for a metal's p."}, "notes": ["Our DFT code projects the states on free atoms' orbitals, made orthogonal by Löwdin's method, and our own script averages over energy, so counts and shares are approximate.", "A shell's centre is the mean energy of the middle 80% of its filled states, over all its element's atoms, and its marks are the means around their 10% and 90% points. Its count includes its share of the bonds, so a formally empty shell has one too.", "Energies are from the Fermi level, and states are counted down to −12 eV, or −17 for La 5d, Ga 4s and Ga 4p. A shell may have gaps between its marks, so its centre is a mean and needn't be a level. Weight in a distant band can pull a mark far out, and the centre too.", "Densities of states are of both spins, and are converged to about 5%, except beside narrow peaks and in dips. Those at the Fermi level are averaged over about 0.1 eV, so beside a steep edge they take in its tail.", "The rest of the states lies in shells that aren't named, such as most elements' outer s, or in no orbital, as between the atoms. Most metals' empty p shells aren't projected on, so their neighbours' counts and shares take in part of that weight.", "The d shell of La is wide enough to take in part of the neighbours' states, so its weight in the filled states and at the Fermi level can be too high.", "The f shell of La is empty in the free atom, so its count is mixed in from other states, and its weight in the filled states and at the Fermi level depends much on the projection.", "These states are calculated without spin–orbit coupling, which would split Ir 5d."], "structure": {"cell": {"a": 7.157, "b": 4.375, "c": 7.988}, "sites": [["La", "4c", 0.0311, 0.25, 0.188], ["Ir", "4c", 0.2786, 0.25, 0.8895], ["Ga", "4c", 0.1487, 0.25, 0.5687]], "relaxed_in": "r²SCAN", "starting_structure": "a calculated one from the Alexandria database"}, "values": {"filled_shells": {"La 5d": {"electrons_per_atom": 2.2, "centre_eV": -2.73, "lower_mark_eV": -6.3, "upper_mark_eV": -0.4}, "La 4f": {"electrons_per_atom": 0.2, "centre_eV": -1.86, "lower_mark_eV": -3.8, "upper_mark_eV": -0.3}, "Ir 5d": {"electrons_per_atom": 8.0, "centre_eV": -2.44, "lower_mark_eV": -3.8, "upper_mark_eV": -1.3}, "Ga 4s": {"electrons_per_atom": 1.2, "centre_eV": -6.55, "lower_mark_eV": -8.0, "upper_mark_eV": -2.0}, "Ga 4p": {"electrons_per_atom": 2.0, "centre_eV": -2.91, "lower_mark_eV": -6.7, "upper_mark_eV": -0.4}}, "states_at_the_fermi_level_per_eV_per_atom": 0.62, "mean_states_per_eV_per_atom_in_ranges_from_the_fermi_level": {"−1.5 to 0 eV": 0.56, "−0.3 to 0 eV": 0.62, "0 to 0.3 eV": 0.59, "0 to 1.5 eV": 0.59}, "shares_at_the_fermi_level_percent": {"La 5d": 35, "Ga 4p": 28, "Ir 5d": 21, "La 4f": 5, "Ga 4s": 2, "the rest": 9}, "states_at_the_fermi_level_per_eV_per_atom_of_its_element": {"La 5d": 0.66, "La 4f": 0.085, "Ir 5d": 0.39, "Ga 4s": 0.043, "Ga 4p": 0.53}}, "ground_state": {"method": "r²SCAN", "program": "our DFT code", "energy_above_hull_meV_per_atom": 0, "magnetic_order": "none"}, "notes_on_the_results": {"notes": ["Within 1.5 eV of the Fermi level the density of states, per eV and atom and averaged over about 0.1 eV, is highest (0.81) at +1.15 eV. Within 1.5 eV of the Fermi level it is lowest (0.44) at +0.40 eV."]}, "run_times": {"this_property": ["Our DFT code, r²SCAN single point with density of states (12 atoms, 200 k-points, 1,215-point k-mesh for the density of states): 35 s on 16 vCPUs (AMD EPYC)."]}}